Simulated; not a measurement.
{"formula": "Li3CeY2Se6", "space_group": "C2/m", "property": "band gap", "method": {"name": "HSE06, without phonons or spin–orbit coupling", "program": "dft", "known_error": "We have no test on such magnets, and in our tests on 44 magnetic insulators of 3d metals HSE06 missed the measured gap by 0.7 eV on average."}, "notes": ["The least direct gap is taken within one spin.", "Coordinates of k are in the reciprocal axes of the conventional cell.", "The remaining notes are on the crystal's structure and ground state.", "r²SCAN leaves the 4f electron of trivalent Ce at the Fermi level, which can make an insulator a metal. A partly filled 4f shell has several states in r²SCAN, and a calculation can end in one that is up to 0.1 eV per atom above the lowest.", "r²SCAN can choose the wrong magnetic order, or give one to a crystal that really has none."], "caution": "The crystal's structure or ground state is in some doubt; see the notes after the results.", "structure": {"cell": {"a": 7.147, "b": 12.383, "c": 6.921, "beta": 110.09}, "sites": [["Li", "2a", 0, 0, 0], ["Li", "4g", 0, 0.3302, 0], ["Ce", "2d", 0, 0.5, 0.5], ["Y", "4h", 0, 0.1665, 0.5], ["Se", "4i", 0.2417, 0, 0.7549], ["Se", "8j", 0.2444, 0.1715, 0.2471]], "relaxed_in": "r²SCAN", "starting_structure": "a calculated one from the Alexandria database"}, "values": {"band_gap_eV": 2.41, "gap_type": "between opposite spins", "valence_top_at": "Γ", "conduction_bottom_at": "zone-boundary point k = (0, 1, 0)", "least_direct_gap_eV": 2.87, "least_direct_gap_at": "zone-boundary point k = (0, 1, 0)"}, "ground_state": {"method": "r²SCAN", "program": "dft", "energy_above_hull_meV_per_atom": 2, "band_gap_eV": 0.77, "magnetic_order": "ferromagnetic", "kind_of_order_is_decided_in_this_method": false}, "notes_on_the_results": {"notes": ["The valence top is in the minority spin, and the conduction bottom in the other.", "The remaining notes are on the crystal's structure and ground state.", "The magnetic order is undecided, since the lowest states are too close to rank with confidence."]}, "run_times": {"this_property": ["HSE06 single point with band energies, with its SCF unconverged, 2 runs (12 atoms, 3×3×3 k-mesh, spin-polarised): 72 s (bands at 6 k-points) and 97 s (bands at 1 k-point) on 16 vCPUs (Intel Xeon).", "HSE06 single point with band energies, 2 runs (12 atoms, 3×3×3 k-mesh, spin-polarised): 6.6 min (bands at 1 k-point) and 6.8 min (bands at 6 k-points) on 16 vCPUs (Intel Xeon).", "Together these used 4.3 vCPU-hours."]}}